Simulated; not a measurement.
{"formula": "LaMgON", "space_group": "Pca2_1", "property": "refractive index and optical absorption", "method": {"name": "r²SCAN by independent particles, moved to HSE06's gap, without excitons, local fields, phonons or spin–orbit coupling", "program": "dft", "known_error": "In our tests on 54 crystals with direct gaps over 1.2 eV, it missed the refractive index measured below the gap by 3% on average, while Abbe numbers were about a quarter too high, and absorption near the edge was often only half the measured."}, "notes": ["r²SCAN misplaces the f levels of La, so the transitions from or to them are unreliable.", "The onsets share the error of HSE06's gap. In our tests on 150 semiconductors to which it gave 1 to 4 eV, HSE06 missed the measured gap by 0.3 eV on average, and was up to about 1 eV too narrow in ionic ones.", "The remaining notes are on the crystal's structure and ground state.", "The gap in r²SCAN is typically 20 to 30% too narrow, by our tests."], "values": {"refractive_index_at_long_wavelengths": 2.24, "electronic_permittivity": 5.0, "refractive_index_at_589_nm": 2.37, "refractive_index_at_589_nm_by_polarisation": {"along a": 2.43, "along b": 2.28, "along c": 2.38}, "birefringence_at_long_wavelengths": 0.088, "birefringence_at_589_nm": 0.148, "abbe_number": null, "onset_of_direct_absorption_at_1_per_μm_eV": 2.64, "onset_above_band_gap_eV": 0.1, "onset_of_direct_absorption_at_10_per_μm_eV": 3.65, "direct_absorption_at_589_nm_per_μm": 0, "efficiency_of_an_ideal_solar_cell_0.5_μm_thick_by_direct_absorption_percent": 9.7}, "structure": {"cell": {"a": 5.748, "b": 8.114, "c": 5.39}, "sites": [["La", "4a", 0.0286, 0.1527, 0], ["Mg", "4a", 0.0659, 0.6023, 0.0156], ["O", "4a", 0.1163, 0.5799, 0.3775], ["N", "4a", 0.0457, 0.1484, 0.473]], "relaxed_in": "r²SCAN", "starting_structure": "a calculated one from the Open Quantum Materials Database"}, "ground_state": {"method": "r²SCAN", "program": "dft", "energy_above_hull_meV_per_atom": 87, "magnetic_order": "none"}, "notes_on_the_results": {"notes": ["Every transition is moved up by 0.70 eV, which makes the least direct gap 2.56 eV, as in HSE06. The band gap in HSE06 is 2.54 eV, and without phonons nothing is absorbed between the two.", "The transition across r²SCAN's least direct gap, at Γ, is forbidden or nearly so: its Kane energy 2|p|²/m is under 0.01 eV. The first transition at that point whose mean Kane energy is 1 eV or more lies 1.25 eV higher.", "Some polarisation reaches 1 per μm at 2.62 eV, and at 3.04 eV all of them do, a spread of 0.41 eV. By axis, it is first reached at 2.62 eV along a, 3.04 eV along b and 2.64 eV along c.", "Up to 10 eV, the mean ε₂, smoothed, has peaks of 7.1 at 6.1 eV and 6.8 at 8.2 eV.", "The mean index rises by 0.1673 from 656 to 486 nm, for an Abbe number of 8.2, which doesn't count, since the crystal absorbs at or near those wavelengths.", "Sunlight (AM1.5G) offers 5.7 mA/cm² above the band gap of 2.54 eV, of which a film 500 nm thick on a mirror, with no reflection at its front, absorbs 4.7. With only the radiative loss of a perfect absorber with that gap, a film's efficiency would be 9.7%."]}, "run_times": {"this_property": ["HSE06 single point with band energies (16 atoms, 54 k-points, bands at 5 k-points): 52 s on 16 vCPUs (AMD EPYC).", "r²SCAN single point with independent-particle optics, 2 runs (16 atoms, 72 k-points): 32 s (1 k-point for the optics, 72 empty bands) and 13 min (101 empty bands) on 4 vCPUs (AMD EPYC).", "Together these used 68 vCPU-minutes."]}}